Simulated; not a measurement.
{"formula": "Ba2Pd2Al", "space_group": "Fdd2", "property": "Bader charges", "method": {"name": "r²SCAN, with Bader's analysis of the density", "program": "our DFT code", "known_error": "In our tests on over 100 crystals, our DFT code's and VASP's mean charges of an element differed by 0.01 e in the median, and by about 0.3 e at most, in perchlorates, where our DFT code's match a calculation with all the electrons."}, "notes": ["A Bader charge is not an oxidation state: in a salt it's usually smaller, and in an alloy it also counts how the atoms share the space.", "Our own script averages the atoms' charges, and gives any maximum of the density on a bond between two like atoms of a non-metal or metalloid to those atoms.", "Electrons between the atoms, as in an electride, count as an atom's unless the density has a maximum there."], "caution": "The crystal's structure or ground state is in some doubt; see the notes after the results.", "values": {"mean_charges_e": {"Ba": 1.13, "Pd": -1.5, "Al": 0.73}, "mean_basin_volumes_Å3": {"Ba": 28.6, "Pd": 30.3, "Al": 19.0}}, "structure": {"cell": {"a": 11.023, "b": 15.727, "c": 6.306}, "sites": [["Ba", "16b", 0.0796, 0.1995, 0], ["Pd", "16b", 0.0925, 0.13, 0.4899], ["Al", "8a", 0, 0, 0.2872]], "relaxed_in": "r²SCAN", "starting_structure": "a calculated one, made by putting other elements into a structure from the Materials Project or the Crystallography Open Database and relaxing it with the learned potential PET-OMat"}, "ground_state": {"method": "r²SCAN", "program": "our DFT code", "energy_above_hull_meV_per_atom": 32, "magnetic_order": "none"}, "notes_on_the_results": {"notes": ["The remaining notes are on the crystal's structure and ground state.", "Another structure of this formula, one from Alexandria in space group R-3m, lies 21 meV per atom below the crystal."]}, "run_times": {"this_property": ["Our DFT code, r²SCAN single point with Bader charges (10 atoms, 375 k-points): 77 s on 4 vCPUs (Intel Xeon)."]}}